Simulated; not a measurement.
{"formula": "Ba3CaPdO6", "space_group": "R-3c", "property": "Seebeck coefficient against doping and temperature", "of": {"carriers": "holes"}, "method": {"name": "Boltzmann equation at a constant relaxation time, on HSE06's bands with spin–orbit coupling, as our own script fitted them to its levels and r²SCAN's", "program": "The DFT code and BoltzTraP2 26.3.1", "known_error": "In our only tests with gaps over 1 eV in r²SCAN, on three oxides and TiCoSb, whose gaps reach 2.2 eV, it fell short of all 14 measured coefficients, typically by a third."}, "notes": ["BoltzTraP2 interpolated the bands from 62 k-points that symmetry leaves distinct, and misses further points near the edges by about 2 meV.", "Each mass is that of one parabolic band with as many holes and the same conductivity or Seebeck coefficient.", "The values without an axis are for grains of all orientations side by side.", "While one sign of carrier conducts, the coefficient depends on how the relaxation time changes with energy, and not on its length. The second set of values has scattering in proportion to the density of states, which in doped crystals missed measurements by more, nearly always falling short, and sometimes had the wrong sign.", "Doping only moves the Fermi level in the static crystal's bands, which is crude at 10²¹ per cm³. Phonon drag and polarons are left out, and whether the crystal can be so doped or so heated isn't calculated.", "The remaining notes are on the crystal's structure and ground state.", "In our tests on compounds of Rh, Ir, Pd, Pt or Au with oxygen or a halogen, the gap in r²SCAN was typically 30 to 50% narrower than HSE06's, which may itself be too wide."], "caution": "Some of these results are doubtful; see the notes after them.", "values": {"net_doping_per_cm3": [1e+18, 1e+19, 1e+20, 1e+21], "seebeck_coefficient_microvolt_per_K": {"300 K": [614, 416, 223, 69], "600 K": [718, 520, 324, 146], "900 K": [788, 589, 392, 204]}, "seebeck_coefficient_with_scattering_by_density_of_states_microvolt_per_K": {"300 K": [560, 363, 173, -5], "600 K": [652, 453, 256, 67], "900 K": [715, 517, 319, 124]}, "seebeck_coefficient_by_axis_microvolt_per_K": {"a": {"300 K": [605, 407, 214, 69], "600 K": [713, 515, 320, 145], "900 K": [785, 587, 390, 202]}, "c": {"300 K": [629, 431, 237, 69], "600 K": [724, 526, 330, 148], "900 K": [791, 593, 395, 206]}}, "conductivity_over_relaxation_time_1e18_per_ohm_m_s": {"300 K": [0.011, 0.11, 1.0, 7.2], "600 K": [0.006, 0.06, 0.58, 4.4], "900 K": [0.0034, 0.034, 0.34, 2.9]}, "conductivity_over_relaxation_time_by_axis_1e18_per_ohm_m_s": {"a": {"300 K": [0.0099, 0.099, 0.95, 6.1], "600 K": [0.0054, 0.053, 0.51, 3.8], "900 K": [0.003, 0.03, 0.29, 2.5]}, "c": {"300 K": [0.012, 0.12, 1.2, 9.4], "600 K": [0.0074, 0.074, 0.72, 5.6], "900 K": [0.0043, 0.043, 0.42, 3.6]}}, "fermi_level_below_the_valence_band_top_eV": {"300 K": [-0.12, -0.06, 0.01, 0.11], "600 K": [-0.32, -0.2, -0.08, 0.06], "900 K": [-0.56, -0.38, -0.2, -0.01]}, "conductivity_mass_in_electron_masses": {"300 K": [2.7, 2.7, 2.7, 3.9], "600 K": [4.7, 4.7, 4.8, 6.4], "900 K": [8.2, 8.2, 8.4, 9.9]}, "seebeck_mass_in_electron_masses": {"300 K": [2.5, 2.5, 2.5, 2.4], "600 K": [2.8, 2.8, 2.9, 2.9], "900 K": [3.3, 3.3, 3.3, 3.3]}, "highest_power_factor_over_relaxation_time_1e10_W_per_m_K2_s": {"300 K": 5.8, "600 K": 9.8, "900 K": 12}, "doping_at_that_power_factor_per_cm3": {"300 K": 2e+20, "600 K": 6e+20, "900 K": 1e+21}, "seebeck_coefficient_at_that_power_factor_microvolt_per_K": {"300 K": 158, "600 K": 178, "900 K": 204}, "gap_of_these_bands_eV": 3.51}, "structure": {"cell": {"a": 10.237, "c": 11.727}, "sites": [["Ba", "18e", 0.3635, 0, 0.25], ["Ca", "6a", 0, 0, 0.25], ["Pd", "6b", 0, 0, 0], ["O", "36f", 0.0181, 0.1684, 0.3935]], "relaxed_in": "r²SCAN", "starting_structure": "a guess, made by putting other elements into another crystal's structure, and relaxing or resizing it with learned potentials"}, "ground_state": {"method": "r²SCAN", "program": "dft", "energy_above_hull_meV_per_atom": 0, "magnetic_order": "none"}, "notes_on_the_results": {"notes": ["The bands are r²SCAN's, corrected by a fit to HSE06's own levels at 48 k-points. Near the edges the fit misses a point that is left out of it by about 10 meV, on average.", "The bands have a gap of 3.51 eV, against a gap of 2.18 eV in r²SCAN with spin–orbit coupling.", "Within 0.3 eV of their top, the valence bands have maxima at Γ (one valley), at the zone-boundary point k = (0.5, 0.5, 0) (3 valleys, 0.14 eV lower), at a point near k = (0, 0.23, 0.47) (2 valleys, 0.20 eV lower), at a point near k = (0, 0.02, 0.53) (2 valleys, 0.22 eV lower) and further off at other points. Here k is in the reciprocal axes of the conventional cell. Valleys with a barrier of under 15 meV between them count as one.", "The highest power factor is sought among the dopings of 10¹⁷ to 10²¹ per cm³ that give the coefficient the carriers' own sign, and leave the Fermi level within 0.5 eV of the gap. At 900 K it is still rising at one of those limits."]}, "run_times": {"this_property": ["r²SCAN+SOC single point with band energies, 4 runs (22 atoms, 32 k-points): from 13 s (bands at 6 k-points) to 50 s (bands at 67 k-points) on 16 vCPUs, summing to 1.7 min.", "Gaussian-process model of a hybrid's correction to the bands, 4 runs: 1 to 2 s each on 4 vCPUs (Intel Xeon), summing to 6 s.", "HSE06+SOC single point with band energies, 7 runs (22 atoms, 3×3×3 k-mesh, bands at 6 k-points, light settings): 88 s to 3.5 min each on 32 vCPUs, summing to 16 min.", "BoltzTraP2, band interpolation and Boltzmann transport (22 atoms, 23 bands, 62 irreducible k-points): 6 s on 4 vCPUs (Intel Xeon).", "BoltzTraP2, band interpolation and search for valleys (22 atoms, 23 bands, 62 irreducible k-points): 2 s on 4 vCPUs (Intel Xeon).", "Together these used 9.0 vCPU-hours."]}}